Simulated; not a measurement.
{"step": "MoF6* + Si* → MoF5* + SiF*", "face": "Mo₅Si₃(110)", "about": "Part of a network of reactions for the thermal atomic layer deposition of Mo5Si3 on itself. The slab was cut from the crystal at rev-vdW-DF2's lattice (a = 9.661, c = 4.905 Å), and is 6.8 Å thick, with its lowest 39% of atoms held and Si outermost. In rev-vdW-DF2 it had the lowest surface energy of 18 endings of 3 low-index faces that aren't polar, each in its smallest cell, at chemical potentials midway between those of the film's equilibria with its two neighbouring solids. In rev-vdW-DF2's tests of this slab with Cl, CO and an adatom, a finer k-mesh than the energies' moved an energy of adsorption by up to 0.01 eV (0.7%), a wider cell (where the site was the same) by 0.010 eV (0.5%), and more held layers by 0.11 eV (5.8%), where the percentages are of those energies' mean size.", "method": "Plane-wave PAW DFT in our DFT code. rev-vdW-DF2 made the structures and vibrations, from starts that learned potentials proposed, and r²SCAN+rVV10, optB88-vdW and RPBE are single points on those structures. optB88-vdW is close kin to rev-vdW-DF2, so their agreement shows little, and RPBE has no dispersion, so it binds large fragments too weakly. A star marks what is adsorbed. Each fragment is alone in its cell on a clean face, where a film that grows is crowded and rough. Energies are electronic, with no zero-point energy unless they say so. The slab is Mo30Si24, with its lowest 21 atoms held, in a cell of 1.01 nm² by 25 Å, with a dipole correction. Its k-mesh is 2×2 shifted for structures and 3×3 for energies, which are extrapolated from a Gaussian smearing of 0.2 eV. Each energy had a search for lower electronic states. rev-vdW-DF2's also tested for a magnet, and the other methods have spin only where it found one. Wavenumbers are with the slab held still, so by the reduced mass the stretch of a bond to one of its atoms is too low, by up to about half where that atom is much the lighter. Reactants and products are each at their lowest found, and apart, from runs that aren't among those timed here. For a metal complex that any cycle doses, a whole silane, H2, O2, O3 and N2O, that is only among the forms in which it lands from the gas. Atoms count as bonded within 1.22 times the sum of their covalent radii plus 0.1 Å, and hollows of different stacking aren't told apart.", "search": "The learned potential PET-MAD began 18 scans and 40 guesses with the bonds half made, and refined the lowest, which it also tried at 24 other places. Another learned potential climbed from 32 copies of the lowest tops. DFT tried 2 of the lowest paths, and a lower one may exist. Moves between sites and conformers are taken to be faster than the step. One calculator jumped between all these structures, which is the likely cause of any warning on its trajectory's energy.", "known_errors": ["Against 15 barriers of small molecules on Ru, Rh, Ir and NiAl, derived from measurements (three are those of functionals that match molecular beams, one of them RPBE), the mean absolute error was 0.41 eV (46% of the mean size) in rev-vdW-DF2, 0.50 (55%) in r²SCAN+rVV10, 0.35 (39%) in optB88-vdW and 0.16 (18%) in RPBE. On average rev-vdW-DF2 put the 7 from the gas 0.56 eV (77%) too low, the 5 splittings on the surface 0.29 eV (31%) too low and the 3 recombinations 0.28 eV (22%) too high. In rev-vdW-DF2, 29 differences between them of over 0.2 eV (0.87 on average) were 58% off, and 86% had the right sign. So rev-vdW-DF2 missed our pass mark (0.2 eV and 25%, with differences under 50% off and 85% right in sign). RPBE met it. Trends between faces are barely tested. No measured case had a halogen, a precursor or a large ligand, or was on Mo or a silicide.", "In all 26 whole reactions that were checked against tabulated enthalpies (of metal halides, carbonyls and RuO₄), all four methods put the way from the gaseous precursor to the film too far uphill, by a mean 1.6 to 1.9 eV a molecule (47% to 57% of the mean size). Their spread doesn't show this error, and how it's shared among the steps is unknown.", "A random 162 steps were searched again on PET-MAD alone, about three times as hard and from another seed. In rev-vdW-DF2 its top was over 0.1 eV lower (about 14% of a typical barrier) in 24, and that much higher in 11. Only 10 of the lower ones were converged saddles that lead to the products, and those were at most 0.5 eV lower.", "As a test of the program alone, VASP made r²SCAN+rVV10 single points on the same structures for 1099 steps of smaller fragments without spin. Its barriers differed from our DFT code's by a mean 0.004 eV (0.6% of their mean size), and by at most 0.03."], "outcome": "The top is a saddle that was converged on DFT's forces, with a negative curvature along its mode. DFT relaxations from its two sides gave the structures before and after it. Those could stop at 0.05 eV/Å, so either may be a shelf and no true minimum. It's the highest point of a path of several stages, not all of which DFT followed.", "top_above_the_reactants_eV": {"rev-vdW-DF2": 0.52, "r²SCAN+rVV10": 0.99, "optB88-vdW": 0.41, "RPBE": 0.77, "range": "0.58 eV, 86% of their mean size (0.58 eV without RPBE)"}, "reaction_energy_eV": {"rev-vdW-DF2": -1.9, "r²SCAN+rVV10": -1.67, "optB88-vdW": -1.89, "RPBE": -1.3, "range": "0.60 eV, 36% of their mean size (0.23 eV without RPBE)", "signs": "agree"}, "rates": {"about": "By transition-state theory, at kT/h over the highest in free energy of the top and the two sides, with no tunnelling, diffusion or count of equivalent paths. Where two fragments meet, a constant is per site, and is to be multiplied by both coverages. The adsorbate's atoms vibrate harmonically on a rigid slab, with imaginary modes and those under 50 cm⁻¹ raised to that, which understates the entropy of what is loosely bound.", "°C": [200, 300, 400], "forward": {"rev-vdW-DF2_zero_point_change_to_the_top_eV": -0.02, "rev-vdW-DF2_prefactor_over_the_top_at_300_°C_per_s": "1.6e+13", "log10_rate_constant_per_s": {"rev-vdW-DF2": [7.8, 8.8, 9.5], "r²SCAN+rVV10": [2.8, 4.7, 6.0], "optB88-vdW": [9.0, 9.7, 10.3], "RPBE": [5.2, 6.6, 7.6], "range": [6.2, 5.0, 4.3], "range_without_RPBE": [6.2, 5.0, 4.3]}}, "backward": {"rev-vdW-DF2_zero_point_change_to_the_top_eV": -0.06, "rev-vdW-DF2_prefactor_over_the_top_at_300_°C_per_s": "1.7e+14", "log10_rate_constant_per_s": {"rev-vdW-DF2": [-10.9, -6.5, -3.3], "r²SCAN+rVV10": [-13.5, -8.6, -5.1], "optB88-vdW": [-9.7, -5.4, -2.5], "RPBE": [-7.2, -3.4, -0.7], "range": [6.3, 5.2, 4.4], "range_without_RPBE": [3.8, 3.2, 2.6]}}}, "in_rev-vdW-DF2": {"apart": {"MoF6*": "F to 1 Si (×2); F to 1 Mo", "Si*": "Si to 3 Mo and 3 Si", "MoF5*": "Mo to 1 Mo and 2 Si; F to 1 Mo; F to 1 Si (×2)", "SiF*": "Si to 2 Mo and 1 Si"}, "along_the_path": {"before": {"eV_against_the_top_on_the_structures_mesh": -0.06, "parting_Mo1–F3_Å": 1.87, "forming_F3–Si8_Å": 3.66, "bonded": "F to 2 Mo; Si to 2 Mo and 1 Si"}, "top": {"eV_against_the_top_on_the_structures_mesh": 0.0, "parting_Mo1–F3_Å": 1.92, "forming_F3–Si8_Å": 2.66, "bonded": "F to 2 Mo; Si to 2 Mo"}, "after": {"eV_against_the_top_on_the_structures_mesh": -0.71, "parting_Mo1–F3_Å": 2.44, "forming_F3–Si8_Å": 1.66, "bonded": "F to 2 Mo; Si to 2 Mo and 1 Si"}}, "at_the_top": {"bonds_to_the_slab_Å": {"F5–Mo(s)": [2.24, 2.26], "Si8–Mo(s)": [2.45, 2.46]}, "own_bonds_Å": {"Mo1–F2": 1.89, "Mo1–F3": 1.92, "Mo1–F4": 1.88, "Mo1–F5": 2.13, "Mo1–F6": 1.86, "Mo1–F7": 1.85}, "bader_charge_e": -0.8, "bader_charges_e": {"Mo1": 2.73, "F2": -0.62, "F3": -0.66, "F4": -0.6, "F5": -0.73, "F6": -0.56, "F7": -0.54, "Si8": 0.18}, "work_function_eV": {"clean": 4.92, "with_it": 5.91}, "d_band_centre_of_the_bonded_atoms_when_clean_eV": -0.32, "moment_of_the_cell_μB": 1.11, "largest_move_of_a_slab_atom_Å": 0.15, "wavenumbers_cm-1": "49i 14 27 28 68 79 84 94 124 134 210 215 222 227 235 246 246 294 365 432 551 629 645 672", "structure_Å": "Mo1 0.00 0.00 2.84; F2 -0.91 -1.63 2.50; F3 1.46 -0.80 1.88; F4 1.00 1.59 2.86; F5 -0.63 0.62 0.90; F6 -1.56 0.82 3.42; F7 0.56 -0.52 4.52; Si8 3.08 -2.77 1.10; Mo(s) 0.29 1.60 -0.92; Mo(s) -1.51 -0.33 -0.93; Mo(s) 3.95 -1.65 -0.91; Mo(s) 2.01 -3.73 -0.89"}}, "notes": ["MoF6* is taken as it lands from the gas, with no full bond from its Mo to the slab. A form with one may be much lower, and may be the one in which it lands on another face."], "run_times": ["a search for a fragment's poses with the learned potential PET-MAD (61 atoms): 691 s on 16 vCPUs (AMD EPYC).", "a search for a step's saddles with the learned potential PET-MAD (62 atoms): 2,485 s on 16 vCPUs (Intel Xeon).", "rev-vdW-DF2 search for a saddle and its ends in our DFT code, with the learned potential PET-MAD choosing the steps, 2 runs (62 atoms): 663 to 1,116 s each on 16 vCPUs (Intel Xeon).", "rev-vdW-DF2 relaxation of a slab in our DFT code (54 atoms): 20 s on 16 vCPUs (AMD EPYC).", "rev-vdW-DF2 single point on a slab in our DFT code, with a search for lower electronic states, 3 runs (54 to 62 atoms): 17 to 337 s each on 16 vCPUs (AMD EPYC, Intel Xeon).", "r²SCAN+rVV10 single point on a slab in our DFT code, with a search for lower electronic states, 2 runs (54 to 62 atoms): 51 to 433 s each on 16 vCPUs (AMD EPYC).", "optB88-vdW single point on a slab in our DFT code, with a search for lower electronic states, 2 runs (54 to 62 atoms): 41 to 713 s each on 16 vCPUs (Intel Xeon).", "RPBE single point on a slab in our DFT code, with a search for lower electronic states, 2 runs (54 to 62 atoms): 41 to 230 s each on 16 vCPUs (AMD EPYC, Intel Xeon).", "searches for saddles and their ends with a learned potential, and not DFT (62 atoms): 34 s on one shared H100.", "rev-vdW-DF2 force constants of an adsorbate by finite differences in our DFT code, 2 runs (62 atoms): 424 to 970 s each on 16 vCPUs (Intel Xeon)."]}